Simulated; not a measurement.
{"formula": "K2CaZr(C2O4)4·8H2O", "space_group": "I-4", "property": "Bader charges", "method": {"name": "r²SCAN+rVV10, with Bader's analysis of the density", "program": "our DFT code", "known_error": "In our tests on over 100 crystals, our DFT code's and VASP's mean charges of an element differed by 0.01 e in the median, and by about 0.3 e at most, in perchlorates, where our DFT code's match a calculation with all the electrons."}, "notes": ["A Bader charge is not an oxidation state: in a salt it's usually smaller, and in an alloy it also counts how the atoms share the space.", "Our own script averages the atoms' charges, and gives any maximum of the density on a bond between two like atoms of a non-metal or metalloid to those atoms.", "The remaining notes are on the crystal's structure and ground state.", "The gap in r²SCAN+rVV10 is typically 20 to 30% too narrow, by our tests."], "structure": {"cell": {"a": 11.294, "c": 8.66}, "sites": [["K", "2a", 0, 0, 0], ["K", "2c", 0, 0.5, 0.25], ["Ca", "2b", 0, 0, 0.5], ["Zr", "2d", 0, 0.5, 0.75], ["H", "8g", 0.0911, 0.2459, 0.2624], ["H", "8g", 0.0917, 0.7413, 0.9906], ["H", "8g", 0.1684, 0.7499, 0.1394], ["H", "8g", 0.1678, 0.2509, 0.1123], ["C", "8g", 0.0015, 0.2782, 0.5465], ["C", "8g", 0.0072, 0.7685, 0.7122], ["O", "8g", 0.0035, 0.2062, 0.4386], ["O", "8g", 0.005, 0.687, 0.8154], ["O", "8g", 0.0066, 0.3899, 0.5367], ["O", "8g", 0.016, 0.8755, 0.7341], ["O", "8g", 0.1469, 0.2951, 0.2057], ["O", "8g", 0.1478, 0.792, 0.044]], "relaxed_in": "r²SCAN+rVV10", "starting_structure": "a measured one from the Crystallography Open Database"}, "values": {"mean_charges_e": {"K": 0.89, "Ca": 1.66, "Zr": 2.74, "H": 0.62, "C": 1.75, "O": -1.25}, "mean_basin_volumes_Å3": {"K": 19.5, "Ca": 11.4, "Zr": 9.8, "H": 2.1, "C": 5.4, "O": 17.2}}, "ground_state": {"method": "r²SCAN+rVV10", "program": "our DFT code", "energy_above_hull_meV_per_atom": 35, "magnetic_order": "none"}, "run_times": {"this_property": ["Our DFT code, r²SCAN+rVV10 single point with Bader charges (52 atoms, 96 k-points): 46 s on 16 vCPUs (AMD EPYC)."]}}